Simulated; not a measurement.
{"formula": "Rb3PbNi2F9", "space_group": "P-3m1", "property": "effective masses", "method": {"name": "r²SCAN+U without spin–orbit coupling or phonons, as the bare bands' conductivity masses, averaged over each edge's carriers at 300 K", "program": "The DFT code and BoltzTraP2 26.3.1"}, "notes": ["A carrier's mass is the harmonic mean over directions.", "The distance to the next band is the least at one k-point, among the states within 0.1 eV of the edge.", "Spin–orbit coupling on its heavy atoms can change the masses markedly.", "The moments are held in their order, which a real crystal may have lost at 300 K. Another order, even of nearly the same energy, can halve or double a heavy mass.", "These masses can depend strongly on the U, and with the same U two codes differed by a quarter in one of our tests. Real carriers in such a crystal may hop as small polarons, which are left out.", "The remaining notes are on the crystal's structure and ground state.", "In our tests on five chlorides and bromides, the gap in r²SCAN with a U was up to 1.5 eV too narrow. We have tested no fluoride, whose gap may be several eV too narrow.", "With spin–orbit coupling a gap in r²SCAN+U is usually too narrow, so it needn't be nearer the real one than the gap without.", "r²SCAN+U can choose the wrong magnetic order, or give one to a crystal that really has none."], "caution": "Some of these results are doubtful; see the notes after them.", "structure": {"cell": {"a": 6.015, "c": 7.61}, "sites": [["Rb", "1a", 0, 0, 0], ["Rb", "2d", "1/3", "2/3", 0.3102], ["Pb", "1b", 0, 0, 0.5], ["Ni", "2d", "1/3", "2/3", 0.8521], ["F", "3e", 0.5, 0, 0], ["F", "6i", 0.1795, 0.8205, 0.6966]], "relaxed_in": "r²SCAN+U (U = 2.4 eV on Ni)", "starting_structure": "a calculated one from the Alexandria database"}, "values": {"electron_mass_mₑ": 3.8, "electron_masses_by_direction_mₑ": {"in the ab plane": 3.8, "along c": 3.9}, "electron_density_of_states_mass_mₑ": 5.6, "effective_density_of_conduction_states_at_300_K_per_cm3": 3.4e+20, "conduction_bottom_at": "H", "distance_to_the_next_conduction_band_of_its_spin_eV": 0.07, "hole_mass_mₑ": 2.3, "hole_masses_by_direction_mₑ": {"in the ab plane": 1.8, "along c": 5.8}, "hole_density_of_states_mass_mₑ": 3.3, "effective_density_of_valence_states_at_300_K_per_cm3": 1.5e+20, "valence_top_at": "K", "distance_to_the_next_valence_band_of_its_spin_eV": 0.64}, "ground_state": {"method": "r²SCAN+U", "program": "dft", "energy_above_hull_meV_per_atom": 24, "magnetic_order": "antiferromagnetic"}, "notes_on_the_results": {"on_the_method": {"known_error": "We have no test on magnets or on bands as narrow as its electrons', whose masses depend strongly on the functional and the U, and whose real carriers often hop as small polarons."}}, "run_times": {"this_property": ["r²SCAN+U single point with band energies, 5 runs (15 atoms, 144 k-points, spin-polarised): from 33 s (bands at 38 k-points) to 47 s (bands at 153 k-points) on 16 vCPUs, summing to 3.4 min.", "BoltzTraP2, band interpolation and Boltzmann transport (15 atoms, 6 bands, 382 irreducible k-points): 5 s on 4 vCPUs (AMD EPYC).", "Together these used 54 vCPU-minutes."]}}